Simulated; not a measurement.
{"formula": "GdFe3(BO3)4", "space_group": "P3_121", "property": "band gap", "method": {"name": "HSE06, without phonons or spin–orbit coupling", "program": "dft", "known_error": "In our tests on 44 magnetic insulators of 3d metals, HSE06 missed the measured gap, mostly an edge of absorption, by 0.7 eV on average, and was usually too wide."}, "notes": ["Whether the gap is direct is judged in the zone of the magnetic cell, which is twice as large as the crystal's primitive cell and folds its bands.", "Excitations within a partly filled d shell can absorb light far below this gap.", "HSE06 with spin–orbit coupling isn't set up here for magnets.", "The remaining notes are on the crystal's structure and ground state.", "r²SCAN+U can choose the wrong magnetic order, or give one to a crystal that really has none."], "structure": {"cell": {"a": 9.562, "c": 7.599}, "sites": [["Gd", "3a", 0.3339, 0, "1/3"], ["Fe", "3a", 0.8837, 0, "1/3"], ["Fe", "6c", 0.2122, 0.6637, 0.9897], ["B", "3b", 0.3318, 0, "5/6"], ["B", "3b", 0.7784, 0, "5/6"], ["B", "6c", 0.1236, 0.6749, 0.4868], ["O", "3b", 0.1879, 0, "5/6"], ["O", "3b", 0.922, 0, "5/6"], ["O", "6c", 0.0101, 0.535, 0.8532], ["O", "6c", 0.1207, 0.8151, 0.5133], ["O", "6c", 0.1448, 0.4748, 0.1584], ["O", "6c", 0.1462, 0.7846, 0.147], ["O", "6c", 0.2745, 0.6921, 0.4642]], "relaxed_in": "r²SCAN+U (U = 2.5 eV on Fe)", "starting_structure": "a measured one from the Crystallography Open Database"}, "values": {"band_gap_eV": 3.76, "gap_type": "direct", "least_direct_gap_eV": 3.76, "band_gap_with_spin_orbit_eV": null, "sizes_of_the_largest_moments_within_atomic_spheres_μB": {"Gd": 6.9, "Fe": 4.07}}, "ground_state": {"method": "r²SCAN+U", "program": "dft", "energy_above_hull_meV_per_atom": 9, "band_gap_eV": 2.68, "magnetic_order": "antiferromagnetic"}, "run_times": {"this_property": ["HSE06 single point with band energies (120 atoms, 9 k-points, bands at 2 k-points, spin-polarised): 4.2 min on 32 vCPUs (AMD EPYC)."]}}